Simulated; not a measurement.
{"formula": "Ba2Rh3Bi4", "space_group": "Fmmm", "property": "Bader charges", "method": {"name": "r²SCAN+rVV10, with Bader's analysis of the density", "program": "our DFT code", "known_error": "In our tests on over 100 crystals, our DFT code's and VASP's mean charges of an element differed by 0.01 e in the median, and by about 0.3 e at most, in perchlorates, where our DFT code's match a calculation with all the electrons."}, "notes": ["Sites are numbered by element in the order of the structure's list, and are given only where an element's atoms differ by 0.05 e or more.", "A Bader charge is not an oxidation state: in a salt it's usually smaller, and in an alloy it also counts how the atoms share the space.", "Our own script averages the atoms' charges, and gives any maximum of the density on a bond between two like atoms of a non-metal or metalloid to those atoms.", "Electrons between the atoms, as in an electride, count as an atom's unless the density has a maximum there.", "The values leave out spin–orbit coupling.", "The remaining notes are on the crystal's structure and ground state.", "The magnetic orders were compared without spin–orbit coupling, which is strong on Rh, and can change which is lowest."], "caution": "The crystal's structure or ground state is in some doubt; see the notes after the results.", "structure": {"cell": {"a": 6.213, "b": 10.982, "c": 14.216}, "sites": [["Ba", "8i", 0, 0, 0.3722], ["Rh", "4a", 0, 0, 0], ["Rh", "8e", 0.25, 0.25, 0], ["Bi", "16m", 0, 0.1634, 0.1429]], "relaxed_in": "r²SCAN+rVV10", "starting_structure": "a calculated one from the Alexandria database"}, "values": {"mean_charges_e": {"Ba": 1.25, "Rh": -0.61, "Bi": -0.17}, "charges_of_unlike_sites_e": {"Rh1": -0.66, "Rh2": -0.59}, "mean_basin_volumes_Å3": {"Ba": 26.8, "Rh": 21.5, "Bi": 31.1}}, "ground_state": {"method": "r²SCAN+rVV10", "program": "our DFT code", "energy_above_hull_meV_per_atom": 83, "magnetic_order": "ferromagnetic", "kind_of_order_is_decided_in_this_method": false}, "notes_on_the_results": {"notes": ["The remaining notes are on the crystal's structure and ground state.", "The magnetic order is undecided, since the lowest states are too close to rank with confidence. DFT often gives a metal weak moments that the real one lacks, so this one's may not be real.", "Spin–orbit coupling takes the ground state's largest spin moment from 0.36 to 0.24 μB."]}, "run_times": {"this_property": ["Our DFT code, r²SCAN+rVV10 single point with Bader charges (9 atoms, 480 k-points, spin-polarised): 49 s on 16 vCPUs (AMD EPYC)."]}}